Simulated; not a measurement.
{"fragment": "SiI3N(C(CH3)(NCH(CH3)2))(CH(CH3)2)", "formula": "SiC8H17N2I3", "face": "CoSi₂(110)", "about": "Part of a network of reactions for the thermal atomic layer deposition of CoSi2 on itself. The slab was cut from the crystal at rev-vdW-DF2's lattice (a = 5.349 Å), and is 7.6 Å thick, with its lowest 60% of atoms held and Co and Si outermost. In rev-vdW-DF2 its surface energy is 16% above that of the lowest face that was tried, (111), at chemical potentials midway between those of the film's equilibria with its two neighbouring solids. In rev-vdW-DF2's tests of this slab with Cl, CO and an adatom, a finer k-mesh than the energies' moved an energy of adsorption by up to 0.03 eV (1.8%), a wider cell (where the site was the same) by 0.02 eV (1.3%), and more held layers by 0.03 eV (1.8%), where the percentages are of those energies' mean size.", "method": "Plane-wave PAW DFT. rev-vdW-DF2 made the structures and vibrations, from starts that learned potentials proposed, and r²SCAN+rVV10, optB88-vdW and RPBE are single points on those structures. optB88-vdW is close kin to rev-vdW-DF2, so their agreement shows little, and RPBE has no dispersion, so it binds large fragments too weakly. A star marks what is adsorbed. Each fragment is alone in its cell on a clean face, where a film that grows is crowded and rough. Energies are electronic, with no zero-point energy unless they say so. The slab is Co40Si80, with its lowest 72 atoms held, in a cell of 1.62 nm² by 27.5 Å, with a dipole correction. Its k-mesh is 2×2 shifted for structures and 2×2 shifted for energies, which are extrapolated from a Gaussian smearing of 0.2 eV. Each energy had a search for lower electronic states. rev-vdW-DF2's also tested for a magnet, and the other methods have spin only where it found one. Free molecules and solids were relaxed in rev-vdW-DF2 too, in cells and meshes of their own, and each method has one cutoff for them and the slab. Atoms count as bonded within 1.22 times the sum of their covalent radii plus 0.1 Å, and hollows of different stacking aren't told apart. Wavenumbers are with the slab held still, so by the reduced mass the stretch of a bond to one of its atoms is too low, by up to about half where that atom is much the lighter.", "search": "The learned potential PET-MAD relaxed 112 starts, which were made by bringing the free molecule down onto the face, so a form that lies behind a barrier isn't among them. It then tried 96 changes to the lowest. Another learned potential relaxed 144 more starts. DFT relaxed 4 of the proposed structures.", "known_errors": ["Against 9 binding energies of H, O and small molecules on Ru, Rh and Ir, derived from measurements, the mean absolute error was 0.33 eV (29% of the mean size) in rev-vdW-DF2, 0.49 (43%) in r²SCAN+rVV10, 0.33 (29%) in optB88-vdW and 0.29 (25%) in RPBE. In rev-vdW-DF2, all of them were too strong. RPBE's error is mostly that of NH₃ and two alkanes, which it binds too weakly or not at all. In rev-vdW-DF2, 7 differences between them of over 0.2 eV (0.61 on average) were 25% off, and 100% had the right sign. So rev-vdW-DF2 missed our pass mark (0.2 eV and 25%, with differences under 50% off and 85% right in sign). Trends between faces are barely tested. No measured case had a halogen, a precursor or a large ligand, or was on Mo or a compound.", "A random 75 early fragments were searched again, about three times as hard and from another seed. In rev-vdW-DF2 that found a state over 0.1 eV lower (3% of a mean formation energy) in 6 of them, by at most 0.8 eV. The larger ones among them had had about 50 to 65 starts on PET-MAD, where later ones have 112."], "adsorption_energy_eV": {"reaction": "SiI3N(C(CH3)(NCH(CH3)2))(CH(CH3)2)(g) → SiI3N(C(CH3)(NCH(CH3)2))(CH(CH3)2)*", "rev-vdW-DF2": -0.86, "r²SCAN+rVV10": -0.95, "optB88-vdW": -1.09, "RPBE": 0.9, "range": "1.99 eV, 209% of their mean size (0.23 eV without RPBE)", "signs": "differ, but only by RPBE's"}, "formation_energy_eV": {"reaction": "8 CH4(g) + 2 NH3(g) + SiH4(g) + 3 HI(g) → SiI3N(C(CH3)(NCH(CH3)2))(CH(CH3)2)* + 14 H2(g)", "rev-vdW-DF2": 3.23, "r²SCAN+rVV10": 3.97, "optB88-vdW": 2.82, "RPBE": 7.41, "range": "4.59 eV, 105% of their mean size (1.15 eV without RPBE)", "signs": "agree"}, "desorption": {"about": "Whole, by detailed balance with an ideal gas, assuming that every collision sticks with no barrier, on 15 sites a nm². It may react sooner. The adsorbate's atoms vibrate harmonically on a rigid slab, with imaginary modes and those under 50 cm⁻¹ raised to that, which understates the entropy of what is loosely bound.", "°C": [200, 300, 400], "rev-vdW-DF2_zero_point_change_on_adsorbing_eV": -0.03, "free_energy_of_adsorption_at_10_Pa_eV": {"rev-vdW-DF2": [0.64, 0.94, 1.25], "r²SCAN+rVV10": [0.55, 0.85, 1.16], "optB88-vdW": [0.4, 0.71, 1.01]}, "log10_rate_constant_per_s": {"rev-vdW-DF2": [10.3, 11.8, 12.8], "r²SCAN+rVV10": [9.4, 11.0, 12.1], "optB88-vdW": [7.8, 9.7, 11.0], "range": [2.5, 2.1, 1.8]}, "unbound_at_this_structure_or_too_weakly_bound_for_a_rate_in": ["RPBE"]}, "in_rev-vdW-DF2": {"bonded": "I to 1 Co (×2)", "bonds_to_the_slab_Å": {"I29–Co(s)": [2.68], "I30–Co(s)": [2.64]}, "own_bonds_Å": {"C1–C5": 1.51, "C5–N6": 1.27, "N6–C7": 1.46, "C7–C9": 1.53, "C7–C13": 1.53, "C5–N17": 1.47, "N17–C18": 1.51, "C18–C20": 1.53, "C18–C24": 1.52, "N17–Si28": 1.71, "Si28–I29": 2.54, "Si28–I30": 2.57, "Si28–I31": 2.47}, "bader_charge_e": 0.11, "bader_charges_e": {"C1": 0.03, "C5": 0.98, "N6": -1.12, "C7": 0.36, "C9": 0.02, "C13": 0.03, "N17": -1.46, "C18": 0.31, "C20": 0.02, "C24": 0.01, "Si28": 1.85, "I29": -0.28, "I30": -0.26, "I31": -0.43}, "work_function_eV": {"clean": 5.1, "with_it": 4.52}, "d_band_centre_of_the_bonded_atoms_when_clean_eV": -1.15, "largest_move_of_a_slab_atom_Å": 0.13, "wavenumbers_cm-1": "20 25 30 33 37 46 49 67 74 81 90 95 104 112 122 126 133 147 161 180 194 214 219 239 265 288 302 318 356 368 385 428 450 467 483 578 597 630 818 842 884 901 908 912 924 930 960 1028 1036 1090 1094 1104 1114 1131 1153 1160 1291 1302 1306 1338 1340 1346 1350 1361 1368 1415 1417 1423 1425 1428 1433 1438 1445 1449 1455 1654 2866 2906 2919 2939 2942 2943 2954 2986 3008 3009 3011 3013 3014 3016 3027 3030 3058", "poses_and_their_eV_above_it_on_the_structures_mesh": [["I to 1 Co (×2)", 0.0], ["N to 1 Co; I to 1 Co", 0.31]], "structure_Å": "C1 0.00 0.00 6.59; H2 -0.25 1.06 6.42; H3 1.07 -0.05 6.82; H4 -0.59 -0.36 7.43; C5 -0.34 -0.81 5.36; N6 -1.40 -1.50 5.35; C7 -1.89 -2.26 4.21; H8 -1.22 -2.17 3.33; C9 -3.28 -1.73 3.85; H10 -3.24 -0.68 3.51; H11 -3.94 -1.78 4.72; H12 -3.71 -2.33 3.03; C13 -1.99 -3.74 4.62; H14 -2.72 -3.85 5.44; H15 -2.32 -4.34 3.76; H16 -1.02 -4.13 4.96; N17 0.60 -0.68 4.24; C18 0.62 0.63 3.51; H19 1.01 0.40 2.50; C20 1.53 1.69 4.14; H21 2.53 1.28 4.37; H22 1.11 2.10 5.06; H23 1.66 2.52 3.43; C24 -0.80 1.17 3.34; H25 -1.25 1.45 4.31; H26 -0.77 2.07 2.71; H27 -1.45 0.43 2.85; Si28 1.79 -1.89 4.00; I29 3.80 -1.01 2.75; I30 1.26 -4.07 2.75; I31 2.55 -2.82 6.16; Co(s) 3.33 -0.87 0.12; Co(s) 1.20 -3.86 0.12"}, "run_times": ["a search for a fragment's poses with the learned potential PET-MAD (151 atoms): 2,513 s on 16 vCPUs (Intel Xeon).", "relaxations with a learned potential, and not DFT (151 atoms): 45 s on one shared H100.", "rev-vdW-DF2 relaxation of a slab, 5 runs (120 to 151 atoms): 55 to 1,306 s each on 16 vCPUs (AMD EPYC, Intel Xeon).", "rev-vdW-DF2 single point on a slab, with a search for lower electronic states, 3 runs (120 to 151 atoms): 70 to 588 s each on 16 vCPUs (AMD EPYC, Intel Xeon).", "r²SCAN+rVV10 single point on a slab, with a search for lower electronic states, 2 runs (120 to 151 atoms): 211 to 239 s each on 16 vCPUs (AMD EPYC).", "optB88-vdW single point on a slab, with a search for lower electronic states, 2 runs (120 to 151 atoms): 33 to 78 s each on 16 vCPUs (AMD EPYC).", "RPBE single point on a slab, with a search for lower electronic states, 2 runs (120 to 151 atoms): 49 to 51 s each on 16 vCPUs (AMD EPYC).", "rev-vdW-DF2 force constants of an adsorbate by finite differences in the DFT code, 6 runs (151 atoms): 786 to 2,412 s each on 16 vCPUs (AMD EPYC, Intel Xeon)."]}